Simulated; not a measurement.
{"material": "amorphous SiO₂/largely crystalline HfO₂ with an oxide layer of 75% Pr and 25% Gd", "family": "dipole layers between amorphous silica and largely crystalline hafnia", "design": {"dopant": "Pr", "codopant": "Gd", "share": 25}, "added_cations_1e14_per_cm2": {"Gd": 1.81, "Pr": 5.44}, "method": "Learned potentials made this structure. NEP89 quenched the two films, and PET-MAD relaxed them, and then, with every mass set to 25 u, melted the middle of the stack at 5000 K, held it at 3200 K for 4.5 ps, cooled it to 1400 K in 9 ps and then to 100 K, and relaxed it. r²SCAN in VASP at 420 eV (PAW, Γ point, dipole correction) then relaxed it for up to 12 steps, towards 0.12 eV/Å. Atoms tagged 0 stayed where the potentials put them, and those tagged 2 moved as one body. A threshold shift is the vacuum step of a blank, which is the same stack with a layer of HfO₂, less this stack's. The learned potential is poor for open 4f shells, so it melted Y in place of Gd, and only the DFT relaxation tells the two apart. There Gd is trivalent, with its 4f electrons held in the core, so their levels are left out of the gap. The learned potential is poor for open 4f shells, so it melted La in place of Pr, and only the DFT relaxation tells the two apart. There Pr is trivalent, with its 4f electrons held in the core, so their levels are left out of the gap. Our DFT code has no PAW file of Eu, Gd or Yb with 4f in the core, so VASP calculated these cells. The undoped ones are our DFT code's.", "check_against_measurements": "This method missed its check: for six elements, differences between mean shifts were 0.32 V off, where 0.25 was allowed and predicting no change gives 0.44. That supports a large change's direction, and not its size. The other quantities are unchecked. Measured with Gd alone, in other stacks: about −0.35 V from a cap of unknown dose, though +0.11 V without the gate's silicon overlayer (Caraveo-Frescas et al., Applied Physics Letters, 2012). No measured shift was compared for Pr.", "limits": "There is no silicon channel, gate metal or fixed charge, and the layer was put at the interface by hand. The potentials have no explicit long-range electrostatics. PET-MAD's energies favour large dipoles more than r²SCAN's do, so it probably exaggerates differences between layers. The slab's free faces can set its gap. The melt's height is fixed by an assumed volume for each oxide, which the added thickness mostly repeats.", "note": "This is one small glass. Its step scatters from glass to glass by 0.6 to 1.2 V, depending on the layer, so only the mean of many is a prediction. A state's shares are of its weight inside VASP's PAW spheres, and another division would give other shares.", "caution": "Some of these results are doubtful; see the notes after them.", "zero_of_the_shifts": "The blank only adds HfO₂ to HfO₂, which should shift nothing, yet its vacuum step lies 0.26 ± 0.05 V from that of the stack with no layer, for an unknown cause. So the zero of these shifts is unsure by about that much, and those from the blank were mostly more negative than the measured ones.", "threshold_shift_of_all_cells_V": {"mean": -0.551, "standard_error": 0.065, "cells": 128, "mean_from_the_stack_with_no_layer": -0.287}, "r2SCAN": {"vacuum_step_hafnia_less_silica_eV": -0.712, "slab_gap_eV": 4.509, "highest_filled_state_shares": {"Si": 0.0, "O": 0.91, "Hf": 0.08, "Pr": 0.02, "Gd": 0.0}, "lowest_empty_state_shares": {"Si": 0.0, "O": 0.15, "Hf": 0.81, "Pr": 0.03, "Gd": 0.01}, "threshold_shift_V": -0.816, "largest_force_left_eV_per_angstrom": 0.193, "dopants": {"Gd": {"effective_coordination_number": 5.0, "oxygen_bond_angstrom": 2.296, "share_of_its_oxygens_on_Si": 0.58, "share_of_its_oxygens_on_Hf": 0.5}, "Pr": {"effective_coordination_number": 5.23, "oxygen_bond_angstrom": 2.414, "share_of_its_oxygens_on_Si": 0.33, "share_of_its_oxygens_on_Hf": 0.67}}, "Si_O_Si_bridges": 42, "oxygens_on_one_Si": 12, "O_O_bonds": 0}, "structure_from_the_learned_potentials": {"cell_angstrom": [10.5, 10.5, 30.0], "elements": "Si O O O O O O O O O Si O Si O O Si Si Si O O O O Si O O O O O Si O O Si O O O Si Si O O O O O O O O Si O Si O O Si Si Si O Si Si Si Si O O Si O O Si O O O Si O O Si O O O Hf Hf Hf O O Hf Hf O O O O Hf O O O Hf O O Hf O O O Hf O O Hf Hf Hf O Hf O O O O Hf O Hf O O O Hf Hf O O O O Hf O Hf O Hf O O O O Hf O O O O O O O Hf O O O O Hf Hf Pr Pr Gd O O Pr O Gd O O O O O Pr O O O O Pr Pr", "tags": "10111111100010110000100100100100111111000100100010111111100011001100011121121111111122221112121212122121122122222111212221212212122211211121122211111111111111111111", "positions_angstrom": [[8.108, 1.292, 13.352], [1.604, 3.578, 8.896], [9.014, 1.607, 9.949], [10.228, 3.793, 10.758], [7.826, 5.789, 12.85], [8.098, 9.66, 10.074], [7.57, 0.03, 12.505], [1.534, 4.157, 14.87], [5.558, 9.779, 10.927], [5.848, 6.997, 9.259], [1.526, 3.075, 7.363], [8.261, 9.441, 5.632], [8.916, 2.842, 11.021], [1.726, 1.472, 7.298], [9.68, 7.454, 12.058], [0.674, 7.905, 11.784], [8.939, 3.014, 6.278], [4.393, 4.19, 7.305], [9.164, 0.213, 7.755], [5.529, 4.785, 6.246], [3.993, 1.283, 10.47], [5.599, 0.946, 6.46], [9.341, 0.075, 6.137], [0.896, 9.366, 12.474], [7.541, 5.536, 7.816], [2.897, 3.779, 6.699], [3.924, 5.86, 13.347], [0.413, 10.182, 5.875], [8.28, 0.438, 9.075], [1.673, 6.838, 12.479], [4.138, 5.215, 8.538], [7.196, 8.347, 6.264], [2.25, 4.675, 11.274], [7.123, 8.055, 11.972], [0.958, 7.904, 10.186], [2.001, 9.828, 13.572], [2.129, 8.584, 9.304], [9.002, 0.802, 14.621], [1.435, 9.415, 8.115], [3.192, 10.084, 6.227], [8.231, 4.339, 5.574], [9.206, 2.207, 12.553], [5.116, 2.912, 8.001], [6.744, 0.899, 8.79], [8.232, 6.591, 10.112], [7.1, 5.345, 6.256], [7.702, 2.66, 7.302], [7.386, 6.855, 8.76], [2.985, 9.435, 10.393], [7.171, 6.848, 5.576], [1.32, 3.585, 10.511], [4.297, 6.58, 9.329], [3.222, 1.743, 11.823], [7.481, 3.526, 11.096], [4.323, 10.283, 10.035], [8.221, 6.869, 11.728], [7.09, 9.527, 11.342], [1.708, 10.411, 6.859], [7.702, 8.119, 7.793], [9.097, 1.572, 5.486], [2.76, 3.54, 15.839], [3.501, 7.36, 16.384], [4.488, 10.1, 8.456], [6.295, 1.896, 7.598], [3.189, 7.55, 8.643], [1.44, 0.73, 18.768], [5.653, 8.899, 6.282], [4.717, 10.113, 6.847], [10.487, 3.394, 6.789], [1.762, 2.224, 11.308], [2.947, 5.929, 12.046], [3.967, 6.504, 10.908], [4.655, 5.982, 24.514], [8.46, 6.25, 19.851], [2.425, 4.189, 20.391], [6.094, 9.485, 22.987], [7.515, 0.57, 20.338], [6.159, 8.005, 18.406], [3.733, 2.863, 19.933], [10.43, 9.613, 19.282], [10.247, 5.769, 19.1], [1.061, 9.429, 20.883], [9.426, 0.941, 19.766], [3.484, 8.955, 19.701], [2.214, 5.984, 24.463], [0.844, 2.484, 22.982], [9.906, 9.484, 24.514], [4.979, 0.735, 22.696], [9.094, 3.797, 19.398], [2.038, 0.317, 16.868], [6.356, 0.988, 16.077], [10.228, 7.734, 22.699], [6.048, 9.734, 17.05], [4.98, 7.733, 22.7], [9.761, 2.068, 17.16], [10.23, 4.235, 22.698], [4.53, 7.513, 14.75], [2.214, 2.485, 24.455], [5.44, 9.239, 15.058], [8.76, 4.233, 24.091], [6.097, 2.484, 22.992], [7.322, 4.381, 20.251], [9.906, 5.984, 24.513], [7.064, 7.772, 20.187], [0.921, 5.887, 20.886], [4.979, 4.233, 22.699], [2.255, 0.732, 22.5], [3.918, 10.455, 16.999], [0.845, 5.985, 22.988], [2.214, 9.488, 24.46], [3.507, 4.232, 24.088], [7.464, 2.487, 24.47], [7.507, 4.23, 22.507], [6.476, 4.353, 18.448], [0.1, 2.447, 19.016], [9.595, 9.551, 15.608], [7.507, 0.739, 22.507], [6.718, 2.446, 20.761], [7.506, 7.734, 22.506], [4.654, 9.483, 24.511], [3.508, 0.732, 24.085], [1.076, 2.581, 20.854], [6.094, 5.983, 22.989], [1.88, 2.252, 16.445], [3.508, 7.732, 24.089], [7.464, 9.487, 24.46], [6.227, 9.551, 20.908], [2.257, 4.236, 22.501], [8.607, 9.077, 19.88], [8.759, 7.733, 24.09], [9.908, 2.483, 24.511], [10.228, 0.733, 22.696], [2.905, 8.608, 14.032], [8.552, 3.951, 15.408], [4.655, 2.481, 24.514], [4.127, 2.906, 15.29], [0.293, 9.608, 17.196], [2.268, 7.636, 20.369], [7.464, 5.985, 24.462], [5.938, 6.271, 15.515], [6.144, 5.999, 20.832], [2.257, 7.734, 22.505], [0.844, 9.484, 22.986], [8.76, 0.734, 24.09], [6.057, 4.184, 12.782], [7.436, 2.629, 17.13], [10.306, 2.748, 15.175], [1.238, 10.47, 14.892], [2.985, 0.523, 12.958], [8.226, 6.274, 15.451], [6.784, 2.143, 13.71], [4.947, 1.085, 14.496], [6.69, 0.529, 18.55], [3.033, 4.775, 16.83], [7.918, 9.01, 16.4], [3.32, 5.976, 19.806], [10.032, 5.945, 17.111], [1.411, 6.447, 15.828], [1.123, 4.218, 18.792], [10.058, 7.806, 14.915], [0.723, 7.646, 18.985], [4.253, 2.674, 12.596], [3.353, 0.649, 20.342], [4.776, 5.953, 17.934]]}, "structure_after_r2SCAN": {"cell_angstrom": [10.5, 10.5, 30.0], "elements": "Si O O O O O O O O O Si O Si O O Si Si Si O O O O Si O O O O O Si O O Si O O O Si Si O O O O O O O O Si O Si O O Si Si Si O Si Si Si Si O O Si O O Si O O O Si O O Si O O O Hf Hf Hf O O Hf Hf O O O O Hf O O O Hf O O Hf O O O Hf O O Hf Hf Hf O Hf O O O O Hf O Hf O O O Hf Hf O O O O Hf O Hf O Hf O O O O Hf O O O O O O O Hf O O O O Hf Hf Pr Pr Gd O O Pr O Gd O O O O O Pr O O O O Pr Pr", "tags": "10111111100010110000100100100100111111000100100010111111100011001100011121121111111122221112121212122121122122222111212221212212122211211121122211111111111111111111", "positions_angstrom": [[8.226, 1.219, 13.272], [1.604, 3.578, 8.896], [8.991, 1.627, 9.921], [10.152, 3.856, 10.686], [8.039, 5.818, 12.825], [8.083, 9.638, 10.036], [7.642, -0.056, 12.474], [1.896, 4.072, 14.449], [5.546, 9.878, 10.964], [5.848, 6.997, 9.259], [1.526, 3.075, 7.363], [8.261, 9.441, 5.632], [8.875, 2.872, 10.992], [1.726, 1.472, 7.298], [9.661, 7.708, 11.952], [0.719, 7.948, 11.746], [8.939, 3.014, 6.278], [4.393, 4.19, 7.305], [9.164, 0.213, 7.755], [5.529, 4.785, 6.246], [3.96, 1.359, 10.307], [5.599, 0.946, 6.46], [9.341, 0.075, 6.137], [1.096, 9.43, 12.302], [7.541, 5.536, 7.816], [2.897, 3.779, 6.699], [3.915, 5.879, 13.278], [0.413, 10.182, 5.875], [8.28, 0.438, 9.075], [1.668, 6.883, 12.558], [4.138, 5.215, 8.538], [7.196, 8.347, 6.264], [2.098, 4.834, 11.181], [7.053, 7.998, 11.883], [1.058, 7.81, 10.161], [2.305, 9.92, 13.272], [2.172, 8.577, 9.276], [9.221, 0.68, 14.447], [1.435, 9.415, 8.115], [3.192, 10.084, 6.227], [8.231, 4.339, 5.574], [9.3, 2.162, 12.463], [5.116, 2.912, 8.001], [6.744, 0.899, 8.79], [8.282, 6.598, 10.075], [7.1, 5.345, 6.256], [7.702, 2.66, 7.302], [7.386, 6.855, 8.76], [3.008, 9.448, 10.37], [7.171, 6.848, 5.576], [1.242, 3.667, 10.475], [4.292, 6.601, 9.293], [3.291, 1.989, 11.644], [7.458, 3.536, 11.158], [4.32, 10.338, 10.023], [8.275, 6.909, 11.683], [7.075, 9.501, 11.305], [1.708, 10.411, 6.859], [7.702, 8.119, 7.793], [9.097, 1.572, 5.486], [3.154, 3.492, 15.406], [3.75, 7.326, 16.036], [4.488, 10.1, 8.456], [6.295, 1.896, 7.598], [3.24, 7.592, 8.555], [1.81, 0.632, 18.418], [5.653, 8.899, 6.282], [4.717, 10.113, 6.847], [10.487, 3.394, 6.789], [1.743, 2.338, 11.27], [2.922, 5.964, 11.988], [3.896, 6.594, 10.856], [5.031, 5.812, 24.114], [8.838, 6.056, 19.477], [2.79, 4.052, 20.009], [6.47, 9.315, 22.587], [7.898, 0.385, 19.993], [6.538, 7.756, 18.048], [4.095, 2.734, 19.56], [10.782, 9.448, 18.917], [10.624, 5.611, 18.719], [1.441, 9.286, 20.498], [9.781, 0.769, 19.367], [3.83, 8.82, 19.293], [2.59, 5.814, 24.063], [1.22, 2.314, 22.582], [10.282, 9.313, 24.114], [5.355, 0.564, 22.296], [9.404, 3.595, 18.961], [2.353, 0.266, 16.528], [6.772, 0.791, 15.846], [10.604, 7.564, 22.299], [6.524, 9.526, 16.797], [5.356, 7.563, 22.301], [10.234, 1.908, 16.782], [10.606, 4.064, 22.298], [4.81, 7.466, 14.454], [2.59, 2.314, 24.055], [5.902, 9.035, 14.88], [9.136, 4.062, 23.691], [6.473, 2.313, 22.592], [7.666, 4.214, 19.847], [10.282, 5.813, 24.114], [7.465, 7.582, 19.837], [1.298, 5.727, 20.501], [5.356, 4.062, 22.3], [2.631, 0.561, 22.1], [4.232, 10.432, 16.491], [1.221, 5.814, 22.588], [2.59, 9.317, 24.061], [3.884, 4.061, 23.688], [7.841, 2.316, 24.07], [7.884, 4.059, 22.107], [6.827, 4.222, 18.034], [0.447, 2.297, 18.681], [9.97, 9.435, 15.307], [7.883, 0.569, 22.107], [7.114, 2.28, 20.378], [7.882, 7.563, 22.106], [5.031, 9.313, 24.111], [3.884, 0.562, 23.686], [1.464, 2.41, 20.475], [6.47, 5.812, 22.59], [2.361, 2.143, 15.95], [3.885, 7.562, 23.689], [7.84, 9.317, 24.061], [6.623, 9.352, 20.532], [2.634, 4.065, 22.102], [8.982, 8.901, 19.515], [9.135, 7.563, 23.69], [10.284, 2.312, 24.111], [10.604, 0.563, 22.296], [3.431, 8.837, 13.608], [8.859, 3.847, 15.145], [5.031, 2.311, 24.114], [4.588, 2.976, 14.865], [0.654, 9.475, 16.883], [2.637, 7.496, 19.97], [7.841, 5.814, 24.063], [6.153, 6.076, 15.108], [6.519, 5.828, 20.451], [2.633, 7.563, 22.105], [1.22, 9.314, 22.586], [9.136, 0.563, 23.69], [6.097, 4.155, 13.01], [7.895, 2.483, 16.84], [10.636, 2.645, 14.755], [1.493, 10.378, 14.637], [3.139, 0.768, 12.788], [8.532, 6.18, 15.231], [6.905, 2.061, 13.636], [5.17, 0.795, 14.456], [7.037, 0.351, 18.259], [3.352, 4.7, 16.442], [8.34, 8.85, 16.191], [3.66, 5.83, 19.388], [10.417, 5.776, 16.747], [1.74, 6.301, 15.373], [1.471, 4.051, 18.437], [10.345, 7.674, 14.63], [1.057, 7.486, 18.637], [4.234, 3.13, 12.176], [3.608, 0.529, 19.993], [5.11, 5.809, 17.55]]}, "notes_on_the_results": {"known_limit": "Where our DFT code holds a lanthanide's 4f shell in the core, it uses pslibrary's PAW files with an added f projector. That projector was set by agreement with VASP, so a repeat in VASP isn't wholly independent. "}, "run_times": ["melt and quench of 2 cells with the learned potential PET-MAD, 64 runs (164 atoms): 1,934 to 5,823 s each on 4 vCPUs (AMD EPYC, Intel Xeon).", "r²SCAN relaxation in VASP, 128 runs (164 atoms): 898 to 4,539 s each on 16 vCPUs (AMD EPYC, Intel Xeon).", "HSE06 single point in VASP, 4 runs (164 atoms): 1,324 to 2,390 s each on 16 vCPUs (AMD EPYC, Intel Xeon)."]}